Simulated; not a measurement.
{"title": "Selective deposition: binding and first reactions of BCl₃ [boron trichloride] on Ge(100)-(2×1), with one H on each dimer atom", "notation": "A star marks what is bound to the surface.", "series": [{"series": "Selective deposition: BCl₃ [boron trichloride] on each surface", "what_changes": "the surface"}, {"series": "Selective deposition: each precursor on Ge(100)-(2×1), with one H on each dimer atom", "what_changes": "the precursor"}], "method": {"slab": "The slab was cut from the bulk crystal, with 7 atomic layers and an H-capped back. The lowest 2 layers and their H are held. For this record DFT relaxed all but the 32 held atoms of the slab's 80 (Ge₅₆H₂₄), in a periodic cell of 11.31 by 11.31 Å at 90° (1.28 nm²) that is 27.5 Å high.", "dft": "Plane-wave PAW DFT, with a cutoff of 510 eV (around which the plane waves fade out), a 2×2 mesh of k-points shifted from Γ by 0.5 and 0.5 of a step, Gaussian smearing of 0.01 eV and a dipole correction. Each gas is one molecule in a box, at the same cutoff. Structures were converged on r²SCAN+rVV10's own forces, to 0.03 eV/Å unless a doubt says otherwise, by our optimiser, in which a learned potential only chooses the next point. Each energy is then a single point with a search for lower electronic states, magnetic ones included. The values in HSE06-D3(BJ), optB88-vdW, rev-vdW-DF2 and ωB97M-V are such single points on r²SCAN+rVV10's structures, and not those methods' own minima or saddles.", "search_for_poses": "Poses of the whole molecule were proposed by the learned potential PET-MAD-S 1.6.0 and another learned potential, from 208 starts and by brief heating. DFT relaxed 6 of the lowest. The bound state is the lowest that stayed whole, of those and of the reactions' own starts, and a lower one may exist.", "search_for_reactions": "The sorts of reaction were chosen by rule, from the molecule's groups and the face's sites. Each was searched with the potential PET-MAD (PET-MAD-S 1.6, learned from r²SCAN without spin), with D3(BJ) added, from many docked starts at a few sites of each kind and from the lowest poses, by climbing from half-made bonds and by driving them. A second search with a learned potential proposed further paths. DFT followed the likeliest paths of the likeliest sorts, going by their tops and by how firmly their products are held. A product is its own path's, and a lower one may lie at another site. A saddle has a negative curvature in DFT, and was followed down on both sides. No barrier was searched for between the gas, the bound state and a path's own start. A lower path, or another reaction altogether, may exist.", "warnings": "The optimiser's points go through the program's interface for dynamics, which can warn of a trajectory's energy whenever the search jumps to an unrelated structure. A real change of electronic state at a given structure shows against its single point, and is then listed as a doubt.", "states": "All of these are r²SCAN+rVV10's, unless a key names another method. An atom's number is its place in the cell, and a bonded neighbour is any atom within about 1.3 times the sum of the covalent radii, which at a saddle can be a mere contact. Energies count from the surface before the step, with any arriving gas far away. An imaginary wavenumber is from DFT's curvature along a direction that the optimiser's model gave, so its size is a lower limit. Bader's charges are left out where their basins were doubtful, and on a slab with covalent bonds between like atoms, where their signs can mislead. Löwdin's are on another scale, and are too positive by the electrons that their orbitals miss, as their mean shows. A slab's gap and edges are those of the whole thin slab at its k-points, surface states and underside included, so they aren't the material's own. Those points omit Γ, so they can overstate even the slab's gap, and serve only to compare states. Where a molecule has no bound empty level, its LUMO is a state of its box. The dipole is the whole cell's, and is positive where its positive end is on top. Lists of vibrations hold the other atoms still, and so can give a smaller imaginary one. Positions are those of the molecule and the atoms that hold it, with the vacuum along +z."}, "known_errors": ["This method's transition states missed our check against measurements: r²SCAN+rVV10 put 18 of 19, mostly of small molecules on silicon and metals, lower against the gas than experiments do, and was off by 0.38 eV on average (76% of their mean size, or 3.7 decades in a rate at 250 °C), and rev-vdW-DF2 by 0.30 eV (59%). A second check judged r²SCAN+rVV10's mean errors by pass marks that we fixed beforehand. Its measurements are mostly of small molecules, and its desorptions mostly of weakly bound ones, near 200 K. The 55 free-energy barriers to desorption from metals were 22% off, mostly too high, which passes, but is no better than guessing one value for all (rev-vdW-DF2 was 30% off, mostly too low, and misses). Without Au and Ag r²SCAN+rVV10's error is 32%, which would miss. The 31 on bare oxides and graphite were 18% off, which passes (rev-vdW-DF2 was 29% off, and misses). The 20 prefactors of desorption were 1.5 decades off, mostly too high, which only just passes, but is no better than guessing one value for all. The 16 free-energy barriers to a first reaction on metals were 26% off, mostly too low, which misses (rev-vdW-DF2 was 26% off, mostly too low, and misses). The 14 free-energy barriers to a layer's decomposition on metals were 51% off, mostly too high, which misses, and is no better than guessing one value for all (rev-vdW-DF2 was 50% off, and misses). The worst was four times too high, in a perfect layer that left its fragments no free site, and 3 more layers gave no value. The 10 chances that a precursor reacts at a collision were 4.2 decades off, too high in 8, which misses, and is no better than guessing one value for all (rev-vdW-DF2 was 4.0 decades off, too high in 8, and misses). About half of those references are our estimates from the dose that saturates a face, whereas the calculation is for its best site. The 12 chances that H₂ or CH₄ reacts at a collision with a metal were 1.6 decades off, too high in 12, which passes (rev-vdW-DF2 was 1.0 decades off, too high in 10, and passes). The 43 full layers' densities were 27% off, which misses. On metals the outcome was right for 42 of 43 molecules that react on heating, and 18 of 27 that leave whole, which misses. Another 5 of its slowest cases hadn't ended. No rate was checked for a precursor of Mo, Ru or Hf, on a native oxide, or for any precursor on a layer.", "In r²SCAN+rVV10, 39 bound states moved by 0.02 eV on average (1% of the binding), and by 0.2 eV at most. The tops of 34 fastest reactions moved by 0.11 eV (11% of the barrier): four were lower by 0.1 to 0.5 eV, and three were higher, the worst by 0.8 and 1.2 eV. Once a slower reaction's top fell by 0.5 eV, which made it the fastest. Both searches share their potentials and their rules for sites, so they can miss the same path.", "Outside the rates, energies are electronic ones, extrapolated to no smearing, with no zero-point, thermal or entropy terms and no spin–orbit coupling. They hold for this slab and coverage, and the slab's size wasn't varied for this case.", "The face is one ideal slab, without steps, defects or impurities other than any that its description names, and it carries one such molecule in each cell.", "These are calculated steps on ideal slabs, and no forecast of whether or where a film grows, even where the methods agree. A rule that we built on such steps called 22 of 50 published cases of selective deposition rightly (44%), where always saying “no selectivity” gets 25.", "Our H-terminated Ge(100) is taken to keep all its H, but a dimer's loss of H₂ costs only 1.3 eV on average in r²SCAN+rVV10. So a hot face has some bare dimers, whose reactions are left out, and can outweigh those that are given."], "binding": {"value": {"quantity": "adsorption energy, which is negative where it binds. With its sign turned it's the barrier to desorption, if none lies in the way of adsorption", "eV": {"r²SCAN+rVV10": -0.29, "HSE06-D3(BJ)": -0.42, "optB88-vdW": -0.39, "rev-vdW-DF2": -0.28, "ωB97M-V": -0.24}, "agreement": "The slab's 5 methods with dispersion agree on the sign, and span 0.18 eV, or 62% of r²SCAN+rVV10's value."}, "relaxed_poses_above_the_lowest_in_r²SCAN+rVV10_eV": "0.00, 0.01, 0.01, 0.01, 0.01, 0.05. These are the relaxations' own energies, before any search for a lower magnetic state.", "held_by": "no bond or hydrogen bond, going by distances", "shortest_distances_Å": {"its B to the face's H": 1.44}, "its_most_stretched_bond": "B–Cl, by 4%", "states": {"the surface alone": {"bonded_neighbours_Å": {"Ge52": "H76 1.54, Ge44 2.45, Ge45 2.45, Ge49 2.50", "H76": "Ge52 1.54"}, "loewdin_charges_e": {"Ge52": 0.1, "H76": -0.02, "mean of all atoms": 0.03}, "gap_eV": {"r²SCAN+rVV10": 1.39, "HSE06-D3(BJ)": 1.79}, "band_edges_from_the_vacuum_eV": {"r²SCAN+rVV10": {"highest_filled": -4.93, "lowest_empty": -3.54}, "HSE06-D3(BJ)": {"highest_filled": -5.11, "lowest_empty": -3.32}}, "dipole_e_Å": -0.01}, "the free molecule": {"bonded_neighbours_Å": {"B81": "Cl82 1.74, Cl83 1.74, Cl84 1.74", "Cl82": "B81 1.74"}, "loewdin_charges_e": {"B81": 0.2, "Cl82": 0.01, "mean of all atoms": 0.06}, "homo_lumo_gap_eV": {"r²SCAN+rVV10": 5.6, "HSE06-D3(BJ)": 6.52}}, "the bound molecule": {"bonded_neighbours_Å": {"Ge52": "H76 1.64, Ge45 2.43, Ge44 2.43, Ge49 2.50", "H76": "B81 1.44, Ge52 1.64", "B81": "H76 1.44, Cl84 1.79, Cl82 1.81, Cl83 1.81", "Cl82": "B81 1.81"}, "loewdin_charges_e": {"Ge52": 0.23, "H76": -0.01, "B81": 0.1, "Cl82": -0.09, "mean of all atoms": 0.03}, "gap_eV": {"r²SCAN+rVV10": 1.4, "HSE06-D3(BJ)": 1.79}, "dipole_e_Å": -0.44}}, "vibrations": {"method": "r²SCAN+rVV10, harmonic, with imaginary wavenumbers written as negative", "moving_atoms": "HBCl3", "zero_point_energy_less_the_reactants_eV": 0.01, "wavenumbers_per_cm": [1722, 880, 822, 794, 739, 458, 373, 241, 237, 105, 100, 89, 60, 32, 23]}, "positions_Å": "Ge44 6.97 1.45 14.00; Ge45 9.86 4.35 13.99; Ge49 6.15 5.17 15.25; Ge52 7.91 3.41 15.10; H76 8.35 3.00 16.63; B81 9.14 2.24 17.56; Cl82 8.65 0.54 17.21; Cl83 10.84 2.66 17.10; Cl84 8.54 2.96 19.08"}, "reactions": [{"sort": "a swap of its Cl for the hydrogen of the face's Ge–H", "equation": "Ge–H* + BCl₃ → Ge–Cl* + BHCl₂", "reacting_bonds": {"where_the_path's_search_began": "at a GeH bonded to three Ge", "bonds_to_form": ["Ge50–Cl82", "B81–H74"], "bonds_to_break": ["Ge50–H74"], "bonds_free_to_break_or_stay": ["B81–Cl82"]}, "outcome": "One saddle was found on the path.", "clusters": "A value “on a cluster” is the slab's in ωB97M-V, plus the named method's less ωB97M-V's on H10BCl3Ge4, which is cut from each structure around the reacting atoms, with H on its 8 cut bonds. A gas is its own cluster. Those runs are the DFT code's, all-electron and scalar-relativistic, with the functionals in x2c-TZVPPall with added diffuse functions, and with no counterpoise correction. CCSD(T) is on restricted Hartree–Fock orbitals, with a frozen core and frozen natural orbitals, in x2c-TZVPPall, and MP2 adds the step to x2c-QZVPPall with diffuse functions, without extrapolating. Whatever the cluster leaves out, such as most of a molecule's binding by dispersion, stays the hybrid's. As a test of the cut, the change from r²SCAN+rVV10 to ωB97M-V in the barrier differs by 0.02 eV between cluster and slab, or 4% of that value.", "values": [{"quantity": "barrier, from the bound molecule to the highest saddle", "eV": {"r²SCAN+rVV10": 0.46, "HSE06-D3(BJ)": 0.44, "optB88-vdW": 0.34, "rev-vdW-DF2": 0.36, "ωB97M-V": 0.46}, "agreement": "The slab's 5 methods with dispersion span 0.12 eV, or 26% of r²SCAN+rVV10's value."}, {"quantity": "energy of the highest saddle, from the reactants apart", "eV": {"r²SCAN+rVV10": 0.17, "CCSD(T) on a cluster": 0.31, "HSE06-D3(BJ)": 0.02, "optB88-vdW": -0.05, "rev-vdW-DF2": 0.07, "ωB97M-V": 0.22}, "agreement": "The slab's 5 methods with dispersion disagree on the sign, and span 0.27 eV, or 159% of r²SCAN+rVV10's value."}, {"quantity": "reaction energy with all the products on the surface, from the reactants apart", "eV": {"r²SCAN+rVV10": -0.36, "CCSD(T) on a cluster": -0.39, "HSE06-D3(BJ)": -0.51, "optB88-vdW": -0.49, "rev-vdW-DF2": -0.35, "ωB97M-V": -0.44}, "agreement": "The slab's 5 methods with dispersion agree on the sign, and span 0.16 eV, or 44% of r²SCAN+rVV10's value."}, {"quantity": "reaction energy with the by-product in the gas, from the reactants apart", "eV": {"r²SCAN+rVV10": -0.07, "CCSD(T) on a cluster": -0.07, "HSE06-D3(BJ)": -0.13, "optB88-vdW": -0.17, "rev-vdW-DF2": -0.11, "ωB97M-V": -0.09}, "agreement": "The slab's 5 methods with dispersion agree on the sign, and span 0.10 eV, about a value near zero."}, {"quantity": "desorption energy of the by-product, which includes the surface's relaxation afterwards, with no barrier searched for", "eV": {"r²SCAN+rVV10": 0.29, "CCSD(T) on a cluster": 0.32, "HSE06-D3(BJ)": 0.38, "optB88-vdW": 0.31, "rev-vdW-DF2": 0.24, "ωB97M-V": 0.36}, "agreement": "The slab's 5 methods with dispersion agree on the sign, and span 0.14 eV, or 48% of r²SCAN+rVV10's value."}], "states": [{"state": "the path's start", "is": "a minimum", "energy_eV": -0.25, "lengths_Å": {"Ge50–Cl82": 3.63, "B81–H74": 1.44, "Ge50–H74": 1.63, "B81–Cl82": 1.8}, "bonded_neighbours_Å": {"Ge50": "H74 1.63, Ge42 2.43, Ge47 2.44, Ge53 2.49", "H74": "B81 1.44, Ge50 1.63", "B81": "H74 1.44, Cl84 1.79, Cl82 1.80, Cl83 1.81", "Cl82": "B81 1.80"}, "loewdin_charges_e": {"Ge50": 0.23, "H74": -0.01, "B81": 0.11, "Cl82": -0.08, "mean of all atoms": 0.03}, "gap_eV": {"r²SCAN+rVV10": 1.4, "HSE06-D3(BJ)": 1.8}, "dipole_e_Å": -0.49}, {"state": "the saddle", "is": "a saddle", "energy_eV": 0.17, "lengths_Å": {"Ge50–Cl82": 2.76, "B81–H74": 1.25, "Ge50–H74": 1.92, "B81–Cl82": 1.9}, "angles_deg": {"H74–Ge50–Cl82": 62, "B81–Cl82–Ge50": 71, "Ge50–H74–B81": 122, "Cl82–B81–H74": 104}, "imaginary_wavenumber_per_cm": 144, "bonded_neighbours_Å": {"Ge50": "H74 1.92, Ge42 2.44, Ge47 2.45, Ge53 2.53, Cl82 2.76", "H74": "B81 1.25, Ge50 1.92", "B81": "H74 1.25, Cl84 1.81, Cl83 1.83, Cl82 1.90", "Cl82": "B81 1.90, Ge50 2.76"}, "loewdin_charges_e": {"Ge50": 0.32, "H74": 0.01, "B81": 0.03, "Cl82": -0.11, "mean of all atoms": 0.03}, "gap_eV": {"r²SCAN+rVV10": 1.27, "HSE06-D3(BJ)": 1.66}, "dipole_e_Å": -0.55}, {"state": "the path's end", "is": "a minimum", "energy_eV": -0.36, "lengths_Å": {"Ge50–Cl82": 2.29, "B81–H74": 1.2, "Ge50–H74": 3.01, "B81–Cl82": 2.12}, "bonded_neighbours_Å": {"Ge50": "Cl82 2.29, Ge42 2.45, Ge47 2.45, Ge53 2.49", "H74": "B81 1.20", "B81": "H74 1.20, Cl84 1.79, Cl83 1.82, Cl82 2.12", "Cl82": "B81 2.12, Ge50 2.29"}, "loewdin_charges_e": {"Ge50": 0.27, "H74": 0.01, "B81": 0.0, "Cl82": -0.03, "mean of all atoms": 0.03}, "gap_eV": {"r²SCAN+rVV10": 1.4, "HSE06-D3(BJ)": 1.8}, "dipole_e_Å": -0.46}, {"state": "the surface after the step", "is": "a minimum", "lengths_Å": {"Ge50–Cl82": 2.19}, "bonded_neighbours_Å": {"Ge50": "Cl82 2.19, Ge47 2.45, Ge42 2.45, Ge53 2.51", "Cl82": "Ge50 2.19"}, "loewdin_charges_e": {"Ge50": 0.31, "Cl82": -0.27, "mean of all atoms": 0.03}, "gap_eV": {"r²SCAN+rVV10": 1.4, "HSE06-D3(BJ)": 1.8}, "band_edges_from_the_vacuum_eV": {"r²SCAN+rVV10": {"highest_filled": -5.23, "lowest_empty": -3.83}, "HSE06-D3(BJ)": {"highest_filled": -5.42, "lowest_empty": -3.62}}, "dipole_e_Å": -0.23}, {"state": "the leaving gas", "is": "a molecule of BHCl₂", "lengths_Å": {"B81–H74": 1.18}, "bonded_neighbours_Å": {"H74": "B81 1.18", "B81": "H74 1.18, Cl84 1.74, Cl83 1.74"}, "loewdin_charges_e": {"H74": 0.07, "B81": 0.14, "mean of all atoms": 0.06}, "homo_lumo_gap_eV": {"r²SCAN+rVV10": 5.75, "HSE06-D3(BJ)": 6.67}}], "vibrations_at_its_top": {"method": "r²SCAN+rVV10, harmonic, with imaginary wavenumbers written as negative", "moving_atoms": "HBCl3Ge", "zero_point_energy_less_the_reactants_eV": 0.04, "wavenumbers_per_cm": [2095, 1130, 931, 761, 663, 551, 333, 227, 221, 216, 182, 153, 84, 74, 60, 44, 22, -142]}, "positions_Å": {"the saddle": "Ge42 7.09 6.95 13.98; Ge47 10.01 9.87 13.97; Ge50 9.02 7.92 15.09; Ge53 10.83 6.15 15.26; H74 7.95 9.19 16.07; B81 7.55 8.96 17.23; Cl82 8.54 7.43 17.77; Cl83 5.77 8.54 17.09; Cl84 7.94 10.41 18.22", "the surface after the step": "Ge42 7.13 6.98 13.99; Ge47 9.99 9.84 13.99; Ge50 9.03 7.94 15.20; Ge53 10.80 6.17 15.26; Cl82 8.48 8.49 17.25"}}, {"sort": "exchange of its Cl with the face's Ge–H", "equation": "Ge–H* + BCl₃ → Ge–BCl₂* + HCl", "reacting_bonds": {"where_the_path's_search_began": "at a GeH bonded to three Ge, with that group's own hydrogen", "bonds_to_form": ["H74–Cl83", "B81–Ge50"], "bonds_to_break": ["Ge50–H74"], "bonds_free_to_break_or_stay": ["B81–Cl83"]}, "outcome": "One saddle was found on the path.", "values": [{"quantity": "barrier, from the bound molecule to the highest saddle", "eV": {"r²SCAN+rVV10": 1.35, "HSE06-D3(BJ)": 1.39, "optB88-vdW": 1.34, "rev-vdW-DF2": 1.29, "ωB97M-V": 1.54}, "agreement": "The slab's 5 methods with dispersion span 0.25 eV, or 19% of r²SCAN+rVV10's value."}, {"quantity": "energy of the highest saddle, from the reactants apart", "eV": {"r²SCAN+rVV10": 1.05, "HSE06-D3(BJ)": 0.97, "optB88-vdW": 0.95, "rev-vdW-DF2": 1.01, "ωB97M-V": 1.3}, "agreement": "The slab's 5 methods with dispersion agree on the sign, and span 0.35 eV, or 33% of r²SCAN+rVV10's value."}, {"quantity": "reaction energy with all the products on the surface, from the reactants apart", "eV": {"r²SCAN+rVV10": 0.3, "HSE06-D3(BJ)": 0.14, "optB88-vdW": 0.19, "rev-vdW-DF2": 0.3, "ωB97M-V": 0.26}, "agreement": "The slab's 5 methods with dispersion agree on the sign, and span 0.16 eV, or 53% of r²SCAN+rVV10's value."}, {"quantity": "reaction energy with the by-product in the gas, from the reactants apart", "eV": {"r²SCAN+rVV10": 0.51, "HSE06-D3(BJ)": 0.37, "optB88-vdW": 0.42, "rev-vdW-DF2": 0.47, "ωB97M-V": 0.48}, "agreement": "The slab's 5 methods with dispersion agree on the sign, and span 0.14 eV, or 27% of r²SCAN+rVV10's value."}, {"quantity": "desorption energy of the by-product, which includes the surface's relaxation afterwards, with no barrier searched for", "eV": {"r²SCAN+rVV10": 0.21, "HSE06-D3(BJ)": 0.22, "optB88-vdW": 0.22, "rev-vdW-DF2": 0.17, "ωB97M-V": 0.21}, "agreement": "The slab's 5 methods with dispersion agree on the sign, and span 0.05 eV, or 24% of r²SCAN+rVV10's value."}], "states": [{"state": "the saddle", "is": "a saddle", "energy_eV": 1.05, "lengths_Å": {"H74–Cl83": 1.57, "B81–Ge50": 2.22, "Ge50–H74": 1.96, "B81–Cl83": 2.34}, "angles_deg": {"Ge50–H74–Cl83": 177, "B81–Cl83–H74": 37, "H74–Ge50–B81": 39, "Cl83–B81–Ge50": 101}, "imaginary_wavenumber_per_cm": 638, "bonded_neighbours_Å": {"Ge50": "H74 1.96, B81 2.22, Ge42 2.46, Ge47 2.46, Ge53 2.49", "H74": "B81 1.43, Cl83 1.57, Ge50 1.96", "B81": "H74 1.43, Cl84 1.76, Cl82 1.76, Cl83 2.34, Ge50 2.22", "Cl83": "H74 1.57, B81 2.34"}, "loewdin_charges_e": {"Ge50": 0.14, "H74": 0.21, "B81": 0.0, "Cl83": -0.22, "mean of all atoms": 0.03}, "gap_eV": {"r²SCAN+rVV10": 1.39, "HSE06-D3(BJ)": 1.79}, "dipole_e_Å": -0.36}, {"state": "the path's end", "is": "a minimum", "energy_eV": 0.3, "lengths_Å": {"H74–Cl83": 1.29, "B81–Ge50": 2.05, "Ge50–H74": 3.56, "B81–Cl83": 3.34}, "bonded_neighbours_Å": {"Ge50": "B81 2.05, Ge42 2.44, Ge47 2.47, Ge53 2.50", "H74": "Cl83 1.29", "B81": "Cl84 1.75, Cl82 1.75, Ge50 2.05", "Cl83": "H74 1.29"}, "loewdin_charges_e": {"Ge50": 0.1, "H74": 0.26, "B81": 0.01, "Cl83": -0.17, "mean of all atoms": 0.03}, "gap_eV": {"r²SCAN+rVV10": 1.39, "HSE06-D3(BJ)": 1.79}, "dipole_e_Å": -0.16}, {"state": "the surface after the step", "is": "a minimum", "lengths_Å": {"B81–Ge50": 2.04}, "bonded_neighbours_Å": {"Ge50": "B81 2.04, Ge42 2.44, Ge47 2.46, Ge53 2.50", "B81": "Cl84 1.75, Cl82 1.75, Ge50 2.04"}, "loewdin_charges_e": {"Ge50": 0.09, "B81": 0.02, "mean of all atoms": 0.03}, "gap_eV": {"r²SCAN+rVV10": 1.38, "HSE06-D3(BJ)": 1.78}, "band_edges_from_the_vacuum_eV": {"r²SCAN+rVV10": {"highest_filled": -5.04, "lowest_empty": -3.66}, "HSE06-D3(BJ)": {"highest_filled": -5.22, "lowest_empty": -3.45}}, "dipole_e_Å": -0.08}]}], "other_sorts_that_were_searched": [{"sort": "scission of its B–Cl bond", "equation": "BCl₃ → BCl₂* + Cl*", "outcome": "The potential ranked it behind those above, so DFT didn't follow it."}], "rates": {"about": "Rates are by transition-state theory, from each named method's energies on r²SCAN+rVV10's structures, with a value for each temperature. The spread is the range of the methods' logarithms. rev-vdW-DF2 and optB88-vdW are close kin, so their agreement shows little. Gases are ideal, with their translation, rigid rotation, symmetry number and spin. Calculated vibrations are r²SCAN+rVV10's harmonic ones, of the whole molecule and of the surface's light atoms that it engages. A small imaginary one counts as real, and any under 50 cm⁻¹ is raised to that. Estimated vibrations come from a rule of ours, which turns a gas's rigid motions into soft vibrations and is fitted to calculated ones, so their prefactors are only typical ones. On 919 calculated states, most of them outside that fit, it misses the free energy's thermal part by 12% on average (about 13-fold in a rate at 280 °C), and by far more with bulky ligands, so it's shifted to match a like calculated state where there is one. Every site is taken to cover 0.2 nm², to match the calculated one, to ignore its neighbours and to trap each molecule that strikes it while it's empty. Desorption follows from that by detailed balance. “At once” marks a constant over kT/h, about 10¹³ s⁻¹, where this theory fails and no spread is given. A reaction's rate is how fast an unreacted site is converted for good, if that were its only reaction. A product can fall back until its by-product leaves, or until a further step uses it up, which is assumed to take a second. Only the time that a site spends unreacted is counted, so a rate can exceed that step's. The rate includes the wait for a molecule, so it can't exceed the collisions, and methods that all reach that limit may still differ on the barrier. Tunnelling, other conformers and a weakly bound molecule's free gliding are left out, so the spread isn't the whole error. These are single steps on an ideal face, and not rates of growth.", "celsius": [150, 250, 350, 450], "gas_pressure_Pa": 10, "log10_collisions_with_a_site_per_second": [4.4, 4.3, 4.3, 4.3], "the_whole_molecule": {"vibrations": "calculated", "entropy_of_adsorption_J_per_mol_K_at_250_C_and_1_bar": -156, "desorption": {"log10_rate_constant_per_second": {"r²SCAN+rVV10": ["at once", "at once", "at once", "at once"], "rev-vdW-DF2": ["at once", "at once", "at once", "at once"], "optB88-vdW": [12.8, "at once", "at once", "at once"], "HSE06-D3(BJ)": [12.4, "at once", "at once", "at once"], "ωB97M-V": ["at once", "at once", "at once", "at once"]}}, "log10_share_of_sites_taken_if_it_did_not_react": {"r²SCAN+rVV10": [-9.6, -10.1, -10.4, -10.6], "rev-vdW-DF2": [-9.7, -10.2, -10.5, -10.7], "optB88-vdW": [-8.4, -9.1, -9.6, -9.9], "HSE06-D3(BJ)": [-8.1, -8.9, -9.4, -9.7], "ωB97M-V": [-10.2, -10.6, -10.8, -11.0], "spread": [2.1, 1.7, 1.4, 1.3]}}, "reactions": [{"equation": "Ge–H* + BCl₃ → Ge–Cl* + BHCl₂", "vibrations": "calculated", "over_its_transition_state_from_the_bound_molecule": {"log10_prefactor_per_second_at_250_C": 12.6, "arrhenius_activation_energy_eV_at_250_C": {"r²SCAN+rVV10": 0.5, "rev-vdW-DF2": 0.39, "optB88-vdW": 0.38, "HSE06-D3(BJ)": 0.47, "ωB97M-V": 0.5}, "log10_rate_constant_per_second": {"r²SCAN+rVV10": [6.7, 7.8, 8.6, 9.2], "rev-vdW-DF2": [8.0, 8.9, 9.5, 9.9], "optB88-vdW": [8.1, 9.0, 9.6, 10.0], "HSE06-D3(BJ)": [7.0, 8.1, 8.8, 9.3], "ωB97M-V": [6.7, 7.8, 8.6, 9.1], "spread": [1.4, 1.2, 1.0, 0.9]}}, "log10_reverse_rate_constant_per_second": {"r²SCAN+rVV10": [6.3, 7.4, 8.2, 8.8], "rev-vdW-DF2": [7.5, 8.4, 9.0, 9.5], "optB88-vdW": [7.3, 8.3, 8.9, 9.4], "HSE06-D3(BJ)": [6.3, 7.4, 8.2, 8.8], "ωB97M-V": [4.6, 6.1, 7.1, 7.8], "spread": [2.9, 2.3, 1.9, 1.7]}, "desorption_of_its_by_product": "at once", "log10_chance_that_a_colliding_molecule_reacts_before_it_leaves": {"r²SCAN+rVV10": [-7.2, -6.6, -6.1, -5.7], "rev-vdW-DF2": [-6.1, -5.6, -5.3, -5.0], "optB88-vdW": [-4.6, -4.4, -4.3, -4.2], "HSE06-D3(BJ)": [-5.4, -5.1, -4.9, -4.7], "ωB97M-V": [-7.9, -7.1, -6.5, -6.1], "spread": [3.3, 2.7, 2.2, 1.9]}, "log10_rate_per_site_per_second_if_it_were_the_only_reaction": {"r²SCAN+rVV10": [-2.9, -2.3, -1.8, -1.5], "rev-vdW-DF2": [-1.7, -1.3, -1.0, -0.8], "optB88-vdW": [-0.2, -0.1, 0.0, 0.1], "HSE06-D3(BJ)": [-1.1, -0.8, -0.6, -0.4], "ωB97M-V": [-3.5, -2.8, -2.2, -1.8], "spread": [3.3, 2.7, 2.2, 1.9]}}, {"equation": "Ge–H* + BCl₃ → Ge–BCl₂* + HCl", "vibrations": "calculated and estimated", "over_its_transition_state_from_the_bound_molecule": {"log10_prefactor_per_second_at_250_C": 12.6, "log10_rate_constant_per_second": {"r²SCAN+rVV10": [-3.2, -0.1, 1.9, 3.4], "rev-vdW-DF2": [-2.5, 0.4, 2.4, 3.8], "optB88-vdW": [-3.1, -0.1, 2.0, 3.4], "HSE06-D3(BJ)": [-3.7, -0.6, 1.5, 3.1], "ωB97M-V": [-5.5, -2.1, 0.3, 2.0], "spread": [3.0, 2.5, 2.1, 1.8]}}, "log10_rate_per_site_per_second_if_it_were_the_only_reaction": {"r²SCAN+rVV10": [-12.7, -10.2, -8.5, -7.2], "rev-vdW-DF2": [-12.2, -9.8, -8.1, -6.9], "optB88-vdW": [-11.5, -9.2, -7.6, -6.5], "HSE06-D3(BJ)": [-11.8, -9.5, -7.9, -6.7], "ωB97M-V": [-15.7, -12.6, -10.5, -9.0], "spread": [4.2, 3.4, 2.9, 2.5]}}]}, "run_times": ["placing of the adsorbate's starts, by geometry alone: 2 s on 4 vCPUs (Intel Xeon).", "relaxations with a learned potential, and not DFT, 2 runs (84 atoms): 3 to 18 s each on one shared H100.", "anneals by molecular dynamics, and relaxations with a learned potential, and not DFT, 3 runs (80 to 84 atoms): 13 to 30 s each on one shared H100.", "search for poses with the learned potential PET-MAD-S 1.6.0 and D3 (84 atoms): 852 s on 16 vCPUs (AMD EPYC).", "r²SCAN+rVV10 relaxation, with the learned potential PET-MAD choosing the steps, 13 runs (80 to 84 atoms): 59 to 266 s each on 16 vCPUs (AMD EPYC, Intel Xeon).", "r²SCAN+rVV10 single point, with a search for lower electronic states, 14 runs (80 to 84 atoms): 102 to 323 s each on 16 vCPUs (AMD EPYC, Intel Xeon).", "r²SCAN+rVV10 relaxation of a molecule in the DFT code, with the learned potential PET-MAD choosing the steps, 3 runs (2 to 4 atoms): 22 to 48 s each on 8 vCPUs (Intel Xeon).", "r²SCAN+rVV10 single point of a molecule in the DFT code, with a search for lower electronic states, 3 runs (2 to 4 atoms): 34 to 52 s each on 8 vCPUs (Intel Xeon).", "search for the step's paths with the learned potential PET-MAD and D3(BJ), 3 runs (84 atoms): 623 to 4,200 s each on 16 vCPUs (AMD EPYC, Intel Xeon).", "first guesses at the step's saddles with the learned potential PET-MAD and D3(BJ), 3 runs (84 atoms): 188 to 253 s each on 16 vCPUs (AMD EPYC, Intel Xeon).", "searches for saddles and their ends with a learned potential, and not DFT, 9 runs (84 atoms): 4 to 244 s each on one shared H100.", "turning groups about their bonds, with no energies, 3 runs: 2 to 3 s each on 4 vCPUs (AMD EPYC, Intel Xeon).", "checks of the proposed structures with the learned potential PET-MAD and D3(BJ), 3 runs (84 atoms): 50 to 168 s each on 8 vCPUs (Intel Xeon).", "r²SCAN+rVV10 search for saddles and their ends in the DFT code, with the learned potential PET-MAD choosing the steps, 2 runs (84 atoms): 752 to 760 s each on 32 vCPUs (AMD EPYC).", "rev-vdW-DF2 single point of a molecule in the DFT code, with a search for lower electronic states, 3 runs (2 to 4 atoms): 23 to 29 s each on 8 vCPUs (Intel Xeon).", "optB88-vdW single point of a molecule in the DFT code, with a search for lower electronic states, 3 runs (2 to 4 atoms): 22 to 35 s each on 8 vCPUs (Intel Xeon).", "HSE06-D3(BJ) single point of a molecule in the DFT code, with a search for lower electronic states, 3 runs (2 to 4 atoms): 24 to 32 s each on 8 vCPUs (Intel Xeon).", "ωB97M-V single point of a molecule in the DFT code, with a search for lower electronic states, 3 runs (2 to 4 atoms): 31 to 83 s each on 8 vCPUs (AMD EPYC, Intel Xeon).", "rev-vdW-DF2 single point, with a search for lower electronic states, 2 runs (80 to 84 atoms): 69 to 87 s each on 16 vCPUs (AMD EPYC).", "optB88-vdW single point, with a search for lower electronic states, 2 runs (80 to 84 atoms): 67 to 117 s each on 16 vCPUs (AMD EPYC).", "HSE06-D3(BJ) single point, with a search for lower electronic states, 2 runs (80 to 84 atoms): 822 to 2,058 s each on 16 vCPUs (Intel Xeon).", "ωB97M-V single point, with a search for lower electronic states, 2 runs (80 to 84 atoms): 2,312 to 5,741 s each on 16 vCPUs (AMD EPYC, Intel Xeon).", "rev-vdW-DF2 single points on 4 structures in the DFT code, with a search for lower electronic states, 2 runs (84 atoms): 372 to 406 s each on 16 vCPUs (AMD EPYC).", "optB88-vdW single points on 4 structures in the DFT code, with a search for lower electronic states, 2 runs (84 atoms): 330 to 1,168 s each on 16 vCPUs (AMD EPYC, Intel Xeon).", "HSE06-D3(BJ) single points on 4 structures in the DFT code, with a search for lower electronic states, 2 runs (84 atoms): 2,318 to 3,270 s each on 16 vCPUs (AMD EPYC).", "ωB97M-V single points on 4 structures in the DFT code, with a search for lower electronic states, 2 runs (84 atoms): 10,581 to 11,873 s each on 16 vCPUs (AMD EPYC).", "r²SCAN+rVV10 force constants by finite differences in the DFT code, 7 runs (80 to 84 atoms): 205 to 2,098 s each on 16 vCPUs (AMD EPYC, Intel Xeon).", "r²SCAN+rVV10 force constants by finite differences in the DFT code, 2 runs (4 atoms): 57 to 276 s each on 8 vCPUs (AMD EPYC, Intel Xeon).", "single points of a molecule or a capped cluster in HSE06-D3(BJ), ωB97M-V, r²SCAN+rVV10, in a triple-zeta basis, in the DFT code, 7 runs (4 to 18 atoms): 6 to 109 s each on 8 vCPUs (Intel Xeon).", "CCSD(T) of a molecule or a capped cluster in a triple-zeta basis, with MP2 in a quadruple-zeta one, in the DFT code, 2 runs (14 atoms): 91 to 108 s each on 16 vCPUs (AMD EPYC, Intel Xeon).", "CCSD(T) of a molecule or a capped cluster in a triple-zeta basis, with MP2 in a quadruple-zeta one, in the DFT code, 2 runs (4 atoms): 12 to 26 s each on 8 vCPUs (Intel Xeon).", "CCSD(T) of a molecule or a capped cluster in a triple-zeta basis, with MP2 in a quadruple-zeta one, in the DFT code, 3 runs (18 atoms): 66 to 80 s each on 32 vCPUs (AMD EPYC)."]}